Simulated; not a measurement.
{"formula": "Mg6Sb2N", "space_group": "Fm-3m", "property": "Bader charges", "method": {"name": "r²SCAN, with Bader's analysis of the density", "program": "our DFT code", "known_error": "In our tests on over 100 crystals, our DFT code's and VASP's mean charges of an element differed by 0.01 e in the median, and by about 0.3 e at most, in perchlorates, where our DFT code's match a calculation with all the electrons."}, "notes": ["A Bader charge is not an oxidation state: in a salt it's usually smaller, and in an alloy it also counts how the atoms share the space.", "Our own script averages the atoms' charges, and gives any maximum of the density on a bond between two like atoms of a non-metal or metalloid to those atoms.", "Electrons between the atoms, as in an electride, count as an atom's unless the density has a maximum there.", "The values leave out spin–orbit coupling."], "values": {"mean_charges_e": {"Mg": 1.35, "Sb": -2.76, "N": -2.58}, "mean_basin_volumes_Å3": {"Mg": 9.0, "Sb": 49.6, "N": 21.0}}, "structure": {"cell": {"a": 8.866}, "sites": [["Mg", "24e", 0.2432, 0, 0], ["Sb", "8c", 0.25, 0.25, 0.25], ["N", "4a", 0, 0, 0]], "relaxed_in": "r²SCAN", "starting_structure": "a calculated one from the Alexandria database"}, "ground_state": {"method": "r²SCAN", "program": "our DFT code", "energy_above_hull_meV_per_atom": 112, "magnetic_order": "none"}, "run_times": {"this_property": ["Our DFT code, r²SCAN single point with Bader charges (9 atoms, 8×8×8 k-mesh): 9 s on 4 vCPUs (AMD EPYC)."]}}